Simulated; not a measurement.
{"formula": "Ge0.756Sn0.244Te", "space_group": "Fm-3m", "property": "random alloy", "of": {"alloy": "Ge1-xSnxTe", "x": 0.244}, "method": {"name": "r²SCAN+rVV10 on a special quasirandom cell of 90 atoms, at 0 K and without the entropy of mixing; the gap is HSE06's without spin–orbit coupling, self-consistent on one k-point, plus what a dense mesh adds in the end members, and with degenerate band edges averaged", "program": "The DFT code, and icet 4.0 for the arrangement", "known_error": "We have no test on such alloys, and in our tests on seven alloys with a gap and no moments, whose interaction parameters were between 0 and 0.25 eV, those lay 0.03 eV from measured or fitted values on average, usually above."}, "notes": ["The distances are means over each shared site's 6 nearest atoms in the structure that is given, and leave out any bond that the cell has formed since.", "The formation energy is relative to grey Sn, diamond Ge and trigonal Te."], "caution": "Some of these results are doubtful; see the notes after them.", "values": {"band_gap_eV": null, "end_members_gaps_in_this_structure_eV": {"GeTe": 0.42, "SnTe": 0.17}, "mixing_energy_meV_per_atom": -4.0, "interaction_parameter_eV_per_shared_site": -0.043, "formation_energy_eV_per_atom": -0.088, "density_g_per_cm3": 6.17, "volume_Å3_per_atom": 28.47, "volume_above_vegards_law_percent": 3.6, "mean_lengths_of_the_given_structures_bonds_Å": {"Ge–Te": 3.05, "Sn–Te": 3.13}}, "structure": {"cell": {"a": 6.111}, "sites": [[{"Ge": 0.756, "Sn": 0.244}, "4a", 0, 0, 0], ["Te", "4b", 0.5, 0.5, 0.5]], "relaxed_in": "r²SCAN+rVV10", "starting_structure": "one between the relaxed GeTe and SnTe, both begun in the structure of GeTe, which is a calculated one from the Materials Project"}, "ground_state": {"method": "r²SCAN+rVV10", "program": "dft", "energy_above_hull_meV_per_atom": 33}, "notes_on_the_results": {"notes": ["The cell didn't keep the structure that is given, since the atoms of one kind of site moved 0.16 Å together, so its values are those of a distorted form.", "Its gap in HSE06 has no value. Taken as they stand, this cell's levels give 0.85 eV, but that is 0.5 eV above the line between the end members' gaps, which may come from a distortion that they weren't free to make, or from so small a cell's lack of the clusters that would narrow it.", "By a learned potential, GeTe would distort in this structure and gain 23 meV per atom. Its energy and volume leave that out, while the alloy's cell was free to distort, so the mixing energy may be too low, and the departure from Vegard's law may be the distortion's.", "Among measured and predicted phases the hull is of GeTe (R-3m) and SnTe (Fm-3m), and lies 37 meV per atom below the end members in this structure, from which the mixing energy is taken.", "The structure is the supercell's average, in GeTe's symmetry, and the atoms lie up to 0.29 Å from its sites. A learned potential took the relaxation's first steps, and DFT finished it."]}, "run_times": {"this_property": ["r²SCAN+rVV10 single point, 3 runs (2 atoms): from 3 s (6×6×6 k-mesh, spin-polarised) to 5 s (6×6×6 k-mesh) on 4 vCPUs (AMD EPYC), summing to 11 s.", "r²SCAN+rVV10 relaxation (2 atoms, 7×7×7 k-mesh, 4 steps): 3 s on 4 vCPUs (AMD EPYC).", "r²SCAN+rVV10 single point with band energies, 6 runs (2 atoms, 432 k-points): from 2 s (bands at 34 k-points) to 4 s (bands at 3 k-points) on 4 vCPUs (AMD EPYC), summing to 16 s.", "r²SCAN+rVV10+SOC single point with band energies (2 atoms, 6×6×6 k-mesh, bands at 9 k-points): 6 s on 4 vCPUs (AMD EPYC).", "r²SCAN+rVV10+SOC single point with density of states (2 atoms, 14×14×14 k-mesh): 12 s on 16 vCPUs (AMD EPYC).", "The learned potential PET-MAD, first guess at the structure, which DFT may not use (2 atoms): 7 s on 4 vCPUs (AMD EPYC).", "r²SCAN+rVV10 single point, 4 runs (2 atoms): from 4 s (5×5×5 k-mesh, spin-polarised) to 7 s (360 k-points) on 4 vCPUs (Intel Xeon), summing to 21 s.", "r²SCAN+rVV10 relaxation (2 atoms, 7×7×7 k-mesh, 4 steps): 3 s on 4 vCPUs (Intel Xeon).", "r²SCAN+rVV10 relaxation (90 atoms, 2×2×2 k-mesh, 6 steps): 3.4 min on 16 vCPUs (Intel Xeon).", "r²SCAN+rVV10 single point with band energies, 5 runs (2 atoms): from 3 s to 5 s (both of those: 45 k-points, bands at 5 k-points) on 4 vCPUs (Intel Xeon), summing to 22 s.", "r²SCAN+rVV10 single point with band energies (90 atoms, 1 k-point, bands at 16 k-points): 2.2 min on 16 vCPUs (Intel Xeon).", "The learned potential PET-MAD, relaxations of the shaken end members, with the choice of their supercell (90 atoms): 64 s on 4 vCPUs (AMD EPYC).", "HSE06 single point with band energies (2 atoms, 7×7×7 k-mesh, bands at 5 k-points): 10 s on 16 vCPUs (AMD EPYC).", "HSE06 single point with band energies, 3 runs (2 atoms, bands at 5 k-points): from 5 s to 9 s (both of those: 45 k-points) on 16 vCPUs, summing to 21 s.", "icet and the learned potential PET-MAD, search for a special quasirandom structure, and its relaxation to start DFT from (90 atoms): 85 s on 4 vCPUs (AMD EPYC).", "r²SCAN+rVV10+SOC single point with band energies, 2 runs (2 atoms, 45 k-points, bands at 5 k-points): 7 to 8 s each on 4 vCPUs (Intel Xeon).", "r²SCAN+rVV10+SOC single point with band energies (90 atoms, 1 k-point, bands at 1 k-point): 4.0 min on 16 vCPUs (Intel Xeon).", "HSE06 single point with unfolded bands (90 atoms, 1 k-point, bands at 2 k-points): 58 min on 32 vCPUs (Intel Xeon).", "Together these used 34 vCPU-hours.", "Of these, the runs added for a random alloy's supercell (methods run: r²SCAN+rVV10, a learned potential, HSE06, r²SCAN+rVV10+SOC) used 34 vCPU-hours.", "A calculation may also rest on runs that weren't added for it.", "Its runs, timed or not, include those on its pure end members."]}}